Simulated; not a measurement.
{"formula": "NbCo3", "space_group": "P6_3mc", "property": "relaxed structure and ground state", "method": {"name": "RPBE", "program": "dft", "in_general": "The crystal is relaxed with density functional theory in a plane-wave PAW code, using RPBE, a GGA functional, with spin. DFT starts from a learned potential's guess (PET-MAD or PET-OMat) where that lies near the starting structure, and from the starting structure too where the guess goes far. A few collinear magnetic orders are tried wherever a moment survives, and the relaxation keeps the starting symmetry unless such an order lowers it. All this is at 0 K, for perfectly ordered crystals, without zero-point energy, spin–orbit coupling, a Hubbard U or long-range dispersion forces.", "caveats": ["The real crystal is a Laves phase of the MgNi₂ type, with Co on a quarter of the Nb sites. This is an ordered model of it."]}, "structure": {"cell": {"a": 4.749, "c": 15.619}, "sites": [["Nb", "2a", 0, 0, 0], ["Nb", "2a", 0, 0, 0.1893], ["Nb", "2b", "1/3", "2/3", 0.269], ["Co", "2b", "1/3", "2/3", 0.4478], ["Co", "2b", "1/3", "2/3", 0.7238], ["Co", "2b", "1/3", "2/3", 0.9722], ["Co", "6c", 0.1645, 0.8355, 0.8504], ["Co", "6c", 0.4999, 0.5001, 0.5988]], "relaxed_in": "RPBE", "starting_structure": "a calculated one from the Materials Project", "before_relaxation": {"space_group": "P6_3mc", "cell": {"a": 4.72, "c": 15.472}, "sites": [["Nb", "2a", 0, 0, 0], ["Nb", "2a", 0, 0, 0.19], ["Nb", "2b", "1/3", "2/3", 0.2693], ["Co", "2b", "1/3", "2/3", 0.4484], ["Co", "2b", "1/3", "2/3", 0.7239], ["Co", "2b", "1/3", "2/3", 0.9725], ["Co", "6c", 0.1648, 0.8352, 0.8505], ["Co", "6c", 0.4997, 0.5003, 0.5988]]}}, "values": {"volume_Å3_per_atom": 12.71, "density_g_per_cm3": 8.81, "formation_energy_eV_per_atom": -0.089, "band_gap_eV": 0.0, "magnetic_order": "ferromagnetic", "net_spin_moment_μB_per_formula_unit": 2.82, "largest_atomic_spin_moment_μB": 1.53}, "notes_on_the_results": {"notes": ["Relaxed NbCo₃: space group P6_3mc, 24 atoms in the primitive cell, 12.71 Å³ per atom, 8.81 g/cm³", "Neighbours: Nb1 has 15 Co at 2.70 to 2.86 Å and 1 Nb at 2.96 Å. Nb2 has 12 Co (6 at 2.76, 3 at 2.79 and 3 at 2.86 Å) and 4 Nb (1 at 2.96 and 3 at 3.01 Å). Nb3 has 13 Co at 2.69 to 2.99 Å and 3 Nb at 3.01 Å. Co1 has 12 Co (3 at 2.73, 3 at 2.77 and 6 at 2.82 Å) and 4 Nb (1 at 2.79 and 3 at 2.86 Å). Co2 has 6 Co (3 at 2.39 and 3 at 2.42 Å) and 6 Nb (3 at 2.79 and 3 at 2.83 Å) [icosahedron]. Co3 has 9 Co (3 at 2.36, 3 at 2.41 and 3 at 2.77 Å) and 3 Nb at 2.78 Å [icosahedron]. Co4 has 8 Co (6 at 2.34 to 2.42 and 2 at 2.82 Å) and 4 Nb (2 at 2.69, 1 at 2.70 and 1 at 2.86 Å) [icosahedron]. Co5 has 7 Co (6 at 2.37 to 2.41 and 1 at 2.73 Å) and 5 Nb (2 at 2.76, 2 at 2.83 and 1 at 2.99 Å) [icosahedron].", "Formation energy: −0.089 eV per atom, from bcc Nb (space group Im-3m) and ferromagnetic hcp Co (space group P6_3/mmc).", "Magnetism: ferromagnetic, with a net moment of 2.82 μB per formula unit (μ₀M = 0.647 T). The moments within atomic spheres, whose radii are about 0.4 of each atom's shortest bond and so grow with it, are Nb1 −0.27, Nb2 −0.20, Nb3 −0.36, Co1 1.53, Co2 1.08, Co3 1.28, Co4 1.11, Co5 0.96 μB. The opposed moments on Nb are too small to count in the order's name, and over 0.5 μB they would make it ferrimagnetic.", "This is the lowest state found from 31 collinear starts. On the structure relaxed from parallel spins, rougher runs with fewer k-points give the states these energies in meV per Co, by the share of pairs that are opposed: parallel, 0; none of Co3–Co4 at 2.36 Å, all of Co2–Co5 at 2.39 Å, none of Co3–Co5 at 2.41 Å and none of Co1–Co5 at 2.73 Å, +5.3; none of Co3–Co4 at 2.36 Å, none of Co2–Co5 at 2.39 Å, all of Co3–Co5 at 2.41 Å and all of Co1–Co5 at 2.73 Å, +16.7. With each relaxed and with the full k-points, the best other state lies 4.6 meV per Co higher. The list leaves out further states, from +16.9 up.", "Band gap (RPBE): none, so it is a metal. The density of states at the Fermi level, averaged over about 0.1 eV, is 1.44 per eV per atom. Its spin polarisation is 42%, in favour of the minority spin."]}, "run_times": {"this_calculation": ["The learned potential PET-OMat, first guess at the structure, which DFT may not use (24 atoms): 7 s on 4 vCPUs (Intel Xeon).", "RPBE single point, 4 runs (24 atoms): from 23 s (192 k-points, light settings) to 2.0 min (50 k-points, spin-polarised) on 4 vCPUs, summing to 4.6 min.", "RPBE single point, 6 runs (24 atoms, spin-polarised): from 25 s (256 k-points, light settings) to 79 s (484 k-points) on 16 vCPUs, summing to 4.6 min.", "RPBE relaxation, 2 runs (24 atoms, 192 k-points, spin-polarised): 45 s (6 steps) and 81 s (4 steps) on 16 vCPUs.", "RPBE single point, 9 runs (24 atoms, 192 k-points, spin-polarised, light settings): 2.8 to 7.3 min each on 4 vCPUs, summing to 40 min.", "RPBE single point, 14 runs (24 atoms, 192 k-points, spin-polarised, light settings): 81 s to 5.2 min each on 16 vCPUs, summing to 42 min.", "RPBE single point, 3 runs (spin-polarised, light settings): from 5.2 min (24 atoms, 192 k-points) to 58 min (48 atoms, 128 k-points) on 32 vCPUs, summing to 79 min.", "RPBE single point, with its SCF unconverged, 4 runs (24 atoms, 192 k-points, spin-polarised, light settings): 6.5 to 8.4 min each on 4 vCPUs (AMD EPYC), summing to 30 min.", "RPBE single point, with its SCF unconverged (24 atoms, 192 k-points, spin-polarised, light settings): 5.8 min on 16 vCPUs (AMD EPYC).", "RPBE single point with band energies (24 atoms, 484 k-points, bands at 90 k-points, spin-polarised): 2.6 min on 16 vCPUs (Intel Xeon).", "Together these used 63 vCPU-hours."]}}